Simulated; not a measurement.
{"formula": "BiMgTaO5", "space_group": "P2_1/c", "property": "Bader charges", "method": {"name": "r²SCAN, with Bader's analysis of the density", "program": "our DFT code", "known_error": "In our tests on over 100 crystals, our DFT code's and VASP's mean charges of an element differed by 0.01 e in the median, and by about 0.3 e at most, in perchlorates, where our DFT code's match a calculation with all the electrons."}, "notes": ["Sites are numbered by element in the order of the structure's list, and are given only where an element's atoms differ by 0.05 e or more.", "A Bader charge is not an oxidation state: in a salt it's usually smaller, and in an alloy it also counts how the atoms share the space.", "Our own script averages the atoms' charges, and gives any maximum of the density on a bond between two like atoms of a non-metal or metalloid to those atoms.", "The values leave out spin–orbit coupling.", "The remaining notes are on the crystal's structure and ground state.", "With spin–orbit coupling a gap in r²SCAN is usually too narrow, so it needn't be nearer the real one than the gap without."], "caution": "The crystal's structure or ground state is in some doubt; see the notes after the results.", "values": {"mean_charges_e": {"Bi": 1.95, "Mg": 1.77, "Ta": 2.81, "O": -1.31}, "charges_of_unlike_sites_e": {"O1": -1.26, "O2": -1.31, "O3": -1.36, "O4": -1.31, "O5": -1.29}, "mean_basin_volumes_Å3": {"Bi": 20.8, "Mg": 4.8, "Ta": 11.9, "O": 16.6}}, "structure": {"cell": {"a": 5.346, "b": 11.877, "c": 8.242, "beta": 112.66}, "sites": [["Bi", "4e", 0.0598, 0.0937, 0.1671], ["Mg", "4e", 0.4507, 0.0783, 0.8301], ["Ta", "4e", 0.1843, 0.6427, 0.9691], ["O", "4e", 0.1704, 0.1762, 0.6514], ["O", "4e", 0.2208, 0.5632, 0.173], ["O", "4e", 0.2396, 0.0244, 0.9845], ["O", "4e", 0.3041, 0.5601, 0.8182], ["O", "4e", 0.3257, 0.7127, 0.5194]], "relaxed_in": "r²SCAN", "starting_structure": "a calculated one from the Materials Project"}, "ground_state": {"method": "r²SCAN", "program": "our DFT code", "energy_above_hull_meV_per_atom": 90, "magnetic_order": "none"}, "notes_on_the_results": {"notes": ["The remaining notes are on the crystal's structure and ground state.", "Another structure of this formula, one from the Materials Project in space group Pbca, lies 50 meV per atom below the crystal.", "The ground state's band edges weren't searched for again with spin–orbit coupling, so its gap with that may be too wide.", "Without spin–orbit coupling, a wide gap in r²SCAN of an oxide of Bi is typically within about 10% of the measured edge of absorption."]}, "run_times": {"this_property": ["Our DFT code, r²SCAN single point with Bader charges (32 atoms, 84 k-points): 35 s on 16 vCPUs (Intel Xeon)."]}}